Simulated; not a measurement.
{"formula": "MnAl2", "space_group": "I4_1/amd", "property": "relaxed structure and formation energy", "method": {"name": "r²SCAN", "program": "dft", "known_error": "On magnetic metals in our tests, it missed measured formation enthalpies by 0.08 eV per atom and volumes by 2% on average. Its competing phases and elements may have used any of our builds. Put on one zero, their energies agreed within 0.13 meV per atom in nine of ten, but about one magnetic run in fifty ended in another state."}, "notes": ["A learned potential took the relaxation's first steps, and DFT finished it. No distortion of lower symmetry was looked for, except any that an order of spins or orbitals brings, so the crystal may be unstable against one.", "The hull is built from a list of measured and predicted phases of these elements, in the same method. Most of those were relaxed by a learned potential and then loosely by DFT, which in a few left the potential's cell as it was.", "In our tests the cohesive energies of 22 transition metals missed by 0.4 eV per atom on average, and a compound carries its elements' errors in proportion.", "The states at the Fermi level are averaged over about 0.1 eV.", "A label such as Al1 counts that element's sites, in the structure's order.", "The formation energy is relative to antiferromagnetic δ-Mn (lower in r²SCAN than its usual form) and fcc Al.", "r²SCAN can give a metal moments that are too large, or that the real one lacks, and can choose the wrong order.", "r²SCAN's large moments on Mn made several metals' volumes over 5% too large in our tests."], "values": {"formation_energy_eV_per_atom": -0.245, "energy_above_hull_meV_per_atom": 18, "cohesive_energy_eV_per_atom": 3.72, "band_gap_eV": 0.0, "states_at_fermi_level_per_eV_per_atom": 0.42, "unenhanced_sommerfeld_coefficient_mJ_per_K2_per_mol_of_atoms": 0.98, "density_g_per_cm3": 4.27, "volume_Å3_per_atom": 14.13, "magnetic_order": "ferromagnetic", "kind_of_order_is_decided_in_this_method": true, "net_moment_μB_per_formula_unit": 2.82, "dimensions_of_bonding": 3, "is_polar": false, "nearest_neighbours_Å": {"Al–Al": 2.63, "Mn–Al": 2.67}, "neighbours": {"Mn": "10 Al (4 at 2.67, 4 at 2.70 and 2 at 2.73 Å) and 2 Mn at 2.83 Å [cuboctahedron]", "Al1": "4 Mn at 2.67 Å and 8 Al (4 at 2.70 and 4 at 2.77 Å) [cuboctahedron]", "Al2": "6 Al (2 at 2.63 and 4 at 2.77 Å) and 6 Mn (4 at 2.70 and 2 at 2.73 Å) [cuboctahedron]"}, "lowest_mixture_of_other_formulas": [{"formula": "Mn3Al5", "space_group": "I4/mmm", "share_of_atoms": 0.711, "formation_energy_eV_per_atom": -0.283, "structure_is_from": "Alexandria"}, {"formula": "Mn3Al10", "space_group": "P6_3/mmc", "share_of_atoms": 0.289, "formation_energy_eV_per_atom": -0.214, "structure_is_from": "the Materials Project"}], "energy_above_that_mixture_meV_per_atom": 18}, "structure": {"origin_choice": 2, "cell": {"a": 3.82, "c": 23.245}, "sites": [["Mn", "8e", 0, 0.25, 0.295], ["Al", "8e", 0, 0.25, 0.125], ["Al", "8e", 0, 0.25, 0.7888]], "relaxed_in": "r²SCAN", "before_relaxation": {"source": "a calculated one from the Alexandria database", "space_group": "I4_1/amd", "origin_choice": 2, "cell": {"a": 3.805, "c": 23.238}, "sites": [["Mn", "8e", 0, 0.25, 0.2955], ["Al", "8e", 0, 0.25, 0.1249], ["Al", "8e", 0, 0.25, 0.7884]]}}, "notes_on_the_results": {"notes": ["Another structure of this formula, one from Alexandria in space group I4/mmm, lies 30 meV per atom above the crystal."]}, "run_times": {"relaxation_and_ground_state": ["The learned potential PET-OMat, first guess at the structure, which DFT may not use (12 atoms): 7 s on 4 vCPUs (AMD EPYC).", "r²SCAN single point, 6 runs (12 atoms): from 7 s (256 k-points, light settings) to 17 s (392 k-points, spin-polarised, light settings) on 4 vCPUs (AMD EPYC), summing to 80 s.", "r²SCAN single point, 9 runs (spin-polarised): from 4 s (12 atoms, 256 k-points, light settings) to 24 s (24 atoms, 128 k-points, light settings) on 16 vCPUs, summing to 2.0 min.", "r²SCAN relaxation, 3 runs (spin-polarised): from 7 s (12 atoms, 256 k-points, 5 steps) to 19 s (24 atoms, 144 k-points, 5 steps) on 16 vCPUs (AMD EPYC), summing to 35 s.", "r²SCAN single point with band energies (12 atoms, 675 k-points, bands at 119 k-points, spin-polarised): 13 s on 16 vCPUs (AMD EPYC).", "Together these used 51 vCPU-minutes."]}}